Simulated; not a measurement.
{"material": "Ni(001) on MgTiO₃(0001) (ilmenite structure)", "family": "metal films on oxides and halides", "design": {"metal": "Ni(001)", "substrate": "MgTiO3(0001)"}, "interface": "Ni(001) on MgTiO₃(0001) (ilmenite structure)", "metal_structure": "fcc", "model": "A clean film on a clean face, at 0 K. It is strained to a common cell with at least six of its atoms to a layer, and never to a smaller one or a multiple of that, even where the two lattices match, so it usually meets the face at many different sites. The work of adhesion is the work to part them, or twice the metal's surface energy if that is less. The contact angle follows from it by the Young–Dupré equation.", "method": "r²SCAN+rVV10 with PAW at 450 eV, in the DFT code. The learned potential PET-MAD searched for the face's reconstruction and the film's placing, and DFT relaxed the lowest that it found, with the ceramic's lower half held and the film's outer layers rigid. There is no dipole correction. Each material's crystal and surface energy, and an insulator's band edges, were calculated once beforehand, and aren't among this design's timed runs.", "check_against_measurements": {"summary": "The work of adhesion was compared with published wetting, mostly read at second hand (Harding 1970, Ogino 1973, Li 1992, Gladkikh 2015, and others). Nearly all is of liquid drops, whose works were divided by 0.78, the median ratio of the liquids' measured tensions to the calculated surface energies. On 46 pairs, changes were 0.73 J/m² off, against 0.84 for predicting none, but changes of substrate alone were no better than predicting none, and Fe, Co and Ni on silica came out about 1 J/m² too low. So the least change is supported only for a change of metal. A single contact angle, fitted to all pairs, does better, at 0.60. Pairs that reacted in the laboratory were left out, though some are allowed here, such as Ti on MgO. The angle was not scored, and the height and the barrier are unchecked. Three pairs that were found later, on Y₂O₃ and BaTiO₃, were missed by 0.4 to 0.6 J/m², and leave those figures nearly as they are. Only 16 of the listed crystals were compared, so the rest are unchecked, as are films of Sb, Bi and compounds.", "properties": {"work of adhesion": {"bar": "missed, with an error in a change of 0.73 J/m² where at most 0.45 was allowed, and 73% of signs right where 80% were needed", "least_change_taken_as_resolved": "0.8 J/m²"}}, "failed": {"a work of adhesion's change between two substrates": "an error in a change of 0.68 J/m², against a bar of 0.45 and 0.60 for predicting no change"}}, "warnings": ["The pair was screened for reactions by a potential with no spin, which can miss this metal's.", "There is no Hubbard U, and no spin unless the metal is a magnet, so electrons that pass to the oxide's cations are poorly described."], "work_of_adhesion_J_per_m2": 1.0, "work_to_part_J_per_m2": 1.0, "work_to_part_before_sides_relax_J_per_m2": 1.4, "work_to_part_by_PET_MAD_J_per_m2": 0.58, "given_back_as_sides_relax_J_per_m2": {"film": 0.22, "ceramic": 0.18}, "contact_angle_degrees": 131, "metal_surface_energy_J_per_m2": 2.91, "ceramic_surface_energy_mean_of_both_faces_J_per_m2": 1.4, "first_layer_above_highest_ceramic_atom_angstrom": 2.05, "first_layer_to_nearest_ceramic_atom": {"Ni–Mg": {"least_angstrom": 2.46, "mean_angstrom": 2.91, "film_atoms": 15, "film_atoms_near_the_least": 5, "near_means_within_angstrom": 0.35}, "Ni–O": {"least_angstrom": 2.05, "mean_angstrom": 2.82, "film_atoms": 15, "film_atoms_near_the_least": 3, "near_means_within_angstrom": 0.35}, "Ni–Ti": {"least_angstrom": 3.37, "mean_angstrom": 3.86, "film_atoms": 15, "film_atoms_near_the_least": 5, "near_means_within_angstrom": 0.35}}, "in_the_top_angstrom_of_a_cell_of_the_bare_face": "1 Mg and 3 O", "area_angstrom2": 88.1, "film_principal_strains": [0.008, -0.0301], "angle_as_laid_between_film_shortest_in_plane_bond_and_face_shortest_repeat_degrees": 13.9, "k_mesh": [3, 3, 1], "electron_barrier_with_HSE06_edges_eV": 1.86, "ceramic_HSE06_gap_on_its_mesh_eV": 5.34, "barrier_range_over_the_middle_atoms_eV": 0.33, "barrier_definition": "The bulk's HSE06 conduction edge, lined up on the electrostatic potential at the slab's middle atoms, less the slab's r²SCAN+rVV10 Fermi level. The range is the span of those atoms' line-ups. That span is between single sites of a thin, relaxed slab, and isn't the mean's error. In 173 test designs the innermost atoms alone moved the mean by at most about 0.25 eV.", "bulk_HSE06_and_r2SCAN_edges_seconds_on_16_CPUs": 20, "crystals": ["MgTiO₃ is indexed in R-3, with a = 5.043 Å, c = 13.833 Å, as DFT relaxed it. It started from the Crystallography Open Database's entry 9003758, which PET-MAD relaxed first."], "structure_relaxed_by_PET_MAD": {"cell_angstrom": [[10.087, 0.0, 0.0], [5.043, 8.735, 0.0], [0.0, 0.0, 25.944]], "elements": ["Mg", "Mg", "Mg", "Mg", "O", "O", "O", "O", "O", "O", "O", "O", "O", "O", "O", "O", "Ti", "Ti", "Ti", "Ti", "Ti", "Ti", "Ti", "Ti", "O", "O", "O", "O", "O", "O", "O", "O", "O", "O", "O", "O", "Mg", "Mg", "Mg", "Mg", "Mg", "Mg", "Mg", "Mg", "O", "O", "O", "O", "O", "O", "O", "O", "O", "O", "O", "O", "Ti", "Ti", "Ti", "Ti", "Ti", "Ti", "Ti", "Ti", "O", "O", "O", "O", "O", "O", "O", "O", "O", "O", "O", "O", "Mg", "Mg", "Mg", "Mg", "Ni", "Ni", "Ni", "Ni", "Ni", "Ni", "Ni", "Ni", "Ni", "Ni", "Ni", "Ni", "Ni", "Ni", "Ni", "Ni", "Ni", "Ni", "Ni", "Ni", "Ni", "Ni", "Ni", "Ni", "Ni", "Ni", "Ni", "Ni", "Ni", "Ni", "Ni", "Ni", "Ni", "Ni", "Ni", "Ni", "Ni", "Ni", "Ni", "Ni", "Ni", "Ni", "Ni", "Ni", "Ni", "Ni", "Ni", "Ni", "Ni", "Ni", "Ni", "Ni", "Ni", "Ni", "Ni", "Ni", "Ni", "Ni", "Ni", "Ni"], "positions_angstrom": [[2.519, 1.453, 5.5], [5.041, 5.821, 5.5], [7.562, 1.453, 5.5], [10.084, 5.821, 5.5], [3.491, 3.042, 5.79], [6.013, 7.41, 5.79], [8.534, 3.042, 5.79], [11.056, 7.41, 5.79], [5.7, 1.501, 5.789], [8.222, 5.868, 5.789], [10.744, 1.501, 5.789], [13.265, 5.868, 5.789], [5.932, 4.185, 5.789], [8.453, 8.552, 5.789], [10.975, 4.185, 5.789], [13.497, 8.552, 5.789], [15.128, 8.733, 6.62], [12.606, 4.366, 6.62], [10.085, 8.733, 6.62], [7.563, 4.366, 6.62], [5.042, 2.91, 7.114], [7.563, 7.278, 7.114], [10.085, 2.91, 7.114], [12.607, 7.278, 7.114], [4.088, 4.294, 7.987], [6.609, 8.661, 7.987], [9.131, 4.294, 7.987], [11.653, 8.661, 7.987], [4.322, 1.392, 7.987], [6.844, 5.76, 7.987], [9.365, 1.392, 7.987], [11.887, 5.76, 7.987], [6.716, 3.046, 7.987], [9.238, 7.413, 7.987], [11.76, 3.046, 7.987], [14.281, 7.413, 7.987], [2.522, 1.456, 8.915], [5.043, 5.824, 8.915], [7.565, 1.456, 8.915], [10.086, 5.824, 8.915], [0.011, 0.004, 9.475], [2.514, 4.364, 9.395], [5.051, -0.016, 9.489], [7.555, 4.368, 9.48], [0.956, 1.546, 10.465], [3.391, 5.801, 10.524], [6.01, 1.55, 10.385], [8.582, 5.841, 10.442], [3.223, 0.079, 10.396], [5.724, 4.43, 10.392], [8.274, 0.054, 10.392], [10.973, 4.398, 10.661], [3.284, 2.862, 10.535], [5.876, 7.113, 10.383], [8.461, 2.796, 10.431], [10.944, 7.095, 10.463], [5.053, 2.914, 11.296], [7.557, 7.251, 11.246], [10.068, 2.846, 11.38], [12.626, 7.328, 11.317], [2.539, 1.383, 11.823], [5.059, 5.802, 11.791], [7.544, 1.472, 11.754], [10.075, 5.858, 11.864], [6.597, 2.813, 12.555], [9.107, 7.204, 12.58], [11.664, 2.686, 12.832], [14.163, 7.155, 12.584], [4.37, 4.317, 12.646], [6.884, 8.612, 12.577], [9.478, 4.325, 12.826], [11.945, 8.705, 12.582], [4.19, 1.603, 12.582], [6.72, 5.963, 12.538], [9.19, 1.607, 12.602], [11.694, 6.027, 12.831], [15.13, 8.704, 13.138], [12.556, 4.35, 12.181], [10.114, 8.752, 13.17], [7.568, 4.358, 13.175], [19.941, 7.776, 15.412], [13.265, 7.864, 15.247], [21.622, 9.533, 15.331], [16.57, 7.875, 15.308], [14.902, 9.637, 15.406], [13.176, 11.306, 15.303], [18.295, 9.545, 15.269], [16.643, 11.343, 14.853], [14.812, 13.075, 14.898], [19.986, 11.287, 15.223], [18.371, 13.07, 15.169], [11.619, 6.086, 14.854], [21.596, 13.07, 15.42], [14.939, 6.109, 15.258], [18.21, 6.104, 15.3], [9.914, 5.999, 16.896], [13.193, 6.065, 16.909], [11.567, 7.776, 16.957], [16.569, 6.094, 16.997], [14.894, 7.83, 16.984], [13.218, 9.583, 17.006], [18.253, 7.823, 17.006], [16.605, 9.628, 16.96], [14.961, 11.412, 16.897], [19.936, 9.58, 16.988], [18.236, 11.342, 16.9], [16.6, 13.074, 16.77], [21.612, 11.313, 16.993], [19.9, 13.067, 16.988], [23.345, 13.074, 16.96], [19.946, 7.828, 18.711], [13.222, 7.828, 18.711], [21.627, 9.576, 18.711], [16.584, 7.828, 18.711], [14.903, 9.576, 18.711], [13.222, 11.323, 18.711], [18.265, 9.576, 18.711], [16.584, 11.323, 18.711], [14.903, 13.07, 18.711], [19.946, 11.323, 18.711], [18.265, 13.07, 18.711], [11.541, 6.082, 18.711], [21.627, 13.07, 18.711], [14.903, 6.082, 18.711], [18.265, 6.082, 18.711], [9.86, 6.081, 20.444], [13.222, 6.081, 20.444], [11.541, 7.828, 20.444], [16.584, 6.081, 20.444], [14.903, 7.828, 20.444], [13.222, 9.576, 20.444], [18.265, 7.828, 20.444], [16.584, 9.576, 20.444], [14.903, 11.322, 20.444], [19.946, 9.576, 20.444], [18.265, 11.322, 20.444], [16.584, 13.07, 20.444], [21.627, 11.322, 20.444], [19.946, 13.07, 20.444], [23.308, 13.07, 20.444]]}, "structure_relaxed_by_DFT": {"cell_angstrom": [[10.087, 0.0, 0.0], [5.043, 8.735, 0.0], [0.0, 0.0, 25.944]], "elements": ["Mg", "Mg", "Mg", "Mg", "O", "O", "O", "O", "O", "O", "O", "O", "O", "O", "O", "O", "Ti", "Ti", "Ti", "Ti", "Ti", "Ti", "Ti", "Ti", "O", "O", "O", "O", "O", "O", "O", "O", "O", "O", "O", "O", "Mg", "Mg", "Mg", "Mg", "Mg", "Mg", "Mg", "Mg", "O", "O", "O", "O", "O", "O", "O", "O", "O", "O", "O", "O", "Ti", "Ti", "Ti", "Ti", "Ti", "Ti", "Ti", "Ti", "O", "O", "O", "O", "O", "O", "O", "O", "O", "O", "O", "O", "Mg", "Mg", "Mg", "Mg", "Ni", "Ni", "Ni", "Ni", "Ni", "Ni", "Ni", "Ni", "Ni", "Ni", "Ni", "Ni", "Ni", "Ni", "Ni", "Ni", "Ni", "Ni", "Ni", "Ni", "Ni", "Ni", "Ni", "Ni", "Ni", "Ni", "Ni", "Ni", "Ni", "Ni", "Ni", "Ni", "Ni", "Ni", "Ni", "Ni", "Ni", "Ni", "Ni", "Ni", "Ni", "Ni", "Ni", "Ni", "Ni", "Ni", "Ni", "Ni", "Ni", "Ni", "Ni", "Ni", "Ni", "Ni", "Ni", "Ni", "Ni", "Ni", "Ni", "Ni"], "positions_angstrom": [[2.519, 1.453, 5.5], [5.041, 5.821, 5.5], [7.562, 1.453, 5.5], [10.084, 5.821, 5.5], [3.491, 3.042, 5.79], [6.013, 7.41, 5.79], [8.534, 3.042, 5.79], [11.056, 7.41, 5.79], [5.7, 1.501, 5.789], [8.222, 5.868, 5.789], [10.744, 1.501, 5.789], [13.265, 5.868, 5.789], [5.932, 4.185, 5.789], [8.453, 8.552, 5.789], [10.975, 4.185, 5.789], [13.497, 8.552, 5.789], [15.128, 8.733, 6.62], [12.606, 4.366, 6.62], [10.085, 8.733, 6.62], [7.563, 4.366, 6.62], [5.042, 2.91, 7.114], [7.563, 7.278, 7.114], [10.085, 2.91, 7.114], [12.607, 7.278, 7.114], [4.088, 4.294, 7.987], [6.609, 8.661, 7.987], [9.131, 4.294, 7.987], [11.653, 8.661, 7.987], [4.322, 1.392, 7.987], [6.844, 5.76, 7.987], [9.365, 1.392, 7.987], [11.887, 5.76, 7.987], [6.716, 3.046, 7.987], [9.238, 7.413, 7.987], [11.76, 3.046, 7.987], [14.281, 7.413, 7.987], [2.522, 1.456, 8.915], [5.043, 5.824, 8.915], [7.565, 1.456, 8.915], [10.086, 5.824, 8.915], [0.008, 0.004, 9.48], [2.517, 4.362, 9.392], [5.053, -0.019, 9.492], [7.553, 4.366, 9.482], [0.956, 1.551, 10.44], [3.394, 5.804, 10.504], [6.009, 1.554, 10.358], [8.582, 5.84, 10.417], [3.222, 0.074, 10.366], [5.718, 4.426, 10.364], [8.266, 0.052, 10.371], [10.973, 4.398, 10.642], [3.287, 2.858, 10.512], [5.877, 7.111, 10.354], [8.465, 2.791, 10.404], [10.949, 7.094, 10.435], [5.062, 2.915, 11.29], [7.554, 7.254, 11.233], [10.066, 2.844, 11.369], [12.615, 7.324, 11.314], [2.541, 1.392, 11.798], [5.054, 5.803, 11.771], [7.548, 1.465, 11.73], [10.067, 5.848, 11.851], [6.605, 2.819, 12.512], [9.109, 7.205, 12.542], [11.67, 2.686, 12.805], [14.169, 7.166, 12.554], [4.37, 4.316, 12.618], [6.879, 8.617, 12.534], [9.468, 4.323, 12.801], [11.933, 8.706, 12.554], [4.194, 1.594, 12.551], [6.72, 5.96, 12.497], [9.192, 1.602, 12.57], [11.697, 6.03, 12.795], [15.136, 8.709, 13.138], [12.558, 4.348, 12.177], [10.106, 8.744, 13.164], [7.554, 4.362, 13.169], [19.952, 7.792, 15.417], [13.272, 7.864, 15.254], [21.62, 9.532, 15.326], [16.569, 7.874, 15.305], [14.909, 9.619, 15.412], [13.187, 11.305, 15.314], [18.305, 9.541, 15.278], [16.638, 11.314, 14.848], [14.813, 13.07, 14.91], [20.005, 11.303, 15.21], [18.315, 13.074, 15.214], [11.604, 6.105, 14.843], [21.628, 13.072, 15.427], [14.957, 6.095, 15.256], [18.232, 6.103, 15.311], [9.917, 6.022, 16.913], [13.195, 6.068, 16.899], [11.578, 7.784, 16.962], [16.578, 6.097, 17.003], [14.902, 7.829, 16.984], [13.217, 9.576, 17.008], [18.256, 7.83, 17.008], [16.616, 9.622, 16.964], [14.96, 11.387, 16.913], [19.944, 9.582, 16.986], [18.243, 11.34, 16.892], [16.586, 13.071, 16.809], [21.616, 11.31, 16.997], [19.914, 13.068, 16.981], [23.366, 13.073, 16.955], [19.953, 7.83, 18.741], [13.228, 7.83, 18.741], [21.634, 9.577, 18.741], [16.59, 7.83, 18.741], [14.909, 9.577, 18.741], [13.228, 11.324, 18.741], [18.272, 9.577, 18.741], [16.59, 11.324, 18.741], [14.909, 13.071, 18.741], [19.953, 11.324, 18.741], [18.272, 13.071, 18.741], [11.547, 6.083, 18.741], [21.634, 13.071, 18.741], [14.909, 6.083, 18.741], [18.272, 6.083, 18.741], [9.866, 6.083, 20.474], [13.228, 6.083, 20.474], [11.547, 7.83, 20.474], [16.59, 6.083, 20.474], [14.909, 7.83, 20.474], [13.228, 9.577, 20.474], [18.272, 7.83, 20.474], [16.59, 9.577, 20.474], [14.909, 11.324, 20.474], [19.953, 9.577, 20.474], [18.272, 11.324, 20.474], [16.59, 13.071, 20.474], [21.634, 11.324, 20.474], [19.953, 13.071, 20.474], [23.315, 13.071, 20.474]]}, "notes_on_the_results": {"warnings": ["The ceramic's top, from which the height is taken, is at its highest Mg, and 0.27 Å above the bare face's. Of the atoms in its outer 1 Å, 3 of 4 Mg have risen by 0.24 to 0.27 Å, 3 of 12 O have risen by 0.18 to 0.19 Å, 1 of 4 Mg has sunk by 0.72 Å and 1 of 12 O has sunk by 0.11 Å. The rest have kept their heights within 0.1 Å."]}, "run_times": ["search of a film's placings with PET-MAD (140 atoms): 311 s on 16 vCPUs (AMD EPYC).", "r²SCAN+rVV10 relaxation of a slab (140 atoms): 286 s on 60 vCPUs (AMD EPYC).", "r²SCAN+rVV10 relaxation of a slab, 4 runs (60 to 80 atoms): 72 to 1,681 s each on 16 vCPUs (AMD EPYC, Intel Xeon).", "r²SCAN+rVV10 levels of a slab (140 atoms): 193 s on 60 vCPUs (Intel Xeon)."]}